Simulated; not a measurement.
{"formula": "CsCaMnBr5", "space_group": "C2/c", "property": "magnetocrystalline anisotropy and orbital moments", "method": {"name": "r²SCAN with spin–orbit coupling, in the projected form, by second variation", "program": "dft", "known_error": "On insulators with first-row d³ or high-spin d⁵ ions in our tests, it missed the measured anisotropy by up to 0.35 meV per magnetic atom. On eight of those in the DFT code, second variation missed by up to 0.13 meV, which was half of that crystal's measured value, and gave the wrong sign for one with a tiny anisotropy. r²SCAN has no unique form for spins that can tilt. On 60 random magnets with small cells, in the DFT code but with older PAW data and coarser k-meshes, the spin–orbit part in its multicollinear form, which we trust less, differed from the projected form's by a median of 21%, and had the other sign for 6. In the projected form, second variation came within 10% of self-consistent runs for 56 of the 58 of those that had both."}, "notes": ["These values belong to the calculated collinear order, which may well not be the real one, and another order would have others.", "The anisotropy is for 0 K, and includes the dipolar energy. We haven't tested the orbital moments against measurements.", "An element's sites are numbered as they come in the structure.", "The remaining notes are on the crystal's structure and ground state.", "In our tests on five chlorides and bromides, the gap in r²SCAN with a U was up to 1.5 eV too narrow.", "r²SCAN+U+rVV10 can choose the wrong magnetic order, or give one to a crystal that really has none."], "caution": "The crystal's structure or ground state is in some doubt; see the notes after the results.", "values": {"anisotropy_constant_MJ_per_m3": 0.022, "anisotropy_energy_meV_per_magnetic_atom": 0.04, "easy_axis": "[1 0 0.07]", "hard_axis": "[103]", "direction_is_clear_of_the_known_error": false, "orbital_moments_μB": {"spins along [1 0 0.07]": {"Mn": 0.014}, "spins along b": {"Mn": 0.013}}}, "structure": {"cell": {"a": 9.525, "b": 12.896, "c": 10.268, "beta": 112.02}, "sites": [["Cs", "4e", 0, 0.3497, 0.25], ["Ca", "4a", 0, 0, 0], ["Mn", "4e", 0, 0.6866, 0.25], ["Br", "4e", 0, 0.0792, 0.25], ["Br", "8f", 0.1116, 0.2068, 0.6079], ["Br", "8f", 0.188, 0.4231, 0.9422]], "relaxed_in": "r²SCAN+U+rVV10 (U = 1.7 eV on Mn)", "starting_structure": "a calculated one from the Alexandria database"}, "ground_state": {"method": "r²SCAN+U+rVV10", "program": "dft", "energy_above_hull_meV_per_atom": 67, "magnetic_order": "antiferromagnetic", "kind_of_order_is_decided_in_this_method": false}, "notes_on_the_results": {"notes": ["In the calculated order, spins are opposed in all of the Mn–Mn pairs at 5.78 Å and in all at 7.04 Å. The real crystal's pattern can be another.", "Spin–orbit coupling is added to the collinear state by second variation. In r²SCAN the spin moments within atomic spheres are Mn ±4.39, Br2 ±0.03, Br3 ±0.03 μB. This calculation leaves out the U, so its moments and gap differ from the ground state's. Without spin–orbit coupling, and on a rough k-mesh, the gap is about 3.9 eV.", "The easiest direction comes out as [1 0 0.07]. Spins along b cost 0.0396 meV per magnetic atom more, and along [103], the hardest, 0.1396. The barrier between the first two is K = 0.0217 MJ/m³. K is less than semilocal functionals usually miss by in an insulator, so which direction is easier isn't settled.", "In meV per magnetic atom, the energy along b less that along [1 0 0.07] is made of +0.042 from spin–orbit coupling in second variation and −0.003 from the dipolar fields between the atoms (without a sample's shape). Half the change in each element's spin–orbit energy is Cs +0.001, Ca +0.000, Mn +0.023, Br +0.018. That splits what two elements cause together equally between them, and would add up to the first part if second order were exact.", "Orbital moments are means over a site's atoms, projected on orthogonalised (Löwdin) atomic orbitals, in second variation, and positive where parallel to the atom's spin.", "The dipolar part is summed over the spin density of the run without spin–orbit coupling. It leaves out each atom's field on itself, taking an atom to be all the points that lie nearest to it. With touching spheres as the atoms, it would be −0.002 meV per magnetic atom, in place of −0.003.", "In its projected form, r²SCAN sees the spin density only along the direction that is being tested, so a tilt of the spins away from that direction has no exchange field.", "The finest k-mesh has 144 points, with a smearing of 0.05 eV. The directions are compared by their free energies at that smearing. The PAW data and the cutoff, of 528 eV, are the defaults of the DFT code.", "The remaining notes are on the crystal's structure and ground state.", "The magnetic order is undecided, since the lowest states are too close to rank with confidence.", "The gap depends on the order: in r²SCAN+U+rVV10 and on the same k-points, another state, with a net moment of 5.0 μB per formula unit, has a gap that is 0.31 eV narrower."]}, "run_times": {"this_property": ["r²SCAN single point (16 atoms, 18 k-points, spin-polarised): 30 s on 4 vCPUs (Intel Xeon).", "NumPy and SciPy, dipolar sum over the spin density: 26 s on 4 vCPUs (Intel Xeon).", "r²SCAN single point with force-theorem magnetic anisotropy, continued from the converged state, 2 runs (16 atoms, 18 k-points, spin-polarised): 82 s and 5.0 min (144-point k-mesh for the non-self-consistent bands) on 4 vCPUs (Intel Xeon).", "Together these used 29 vCPU-minutes."]}}